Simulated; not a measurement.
{"formula": "V4Rh4Pd5", "space_group": "I4/m", "property": "magnetic ground state among collinear orders", "method": {"name": "r²SCAN", "program": "dft", "known_error": "On metals of V to Ni other than oxides and halides in our tests, it told rightly whether a magnet has a net moment or is an antiferromagnet in 82 of 96, made strong magnets' net moments 14% too large on average, and gave moments to 13 of 22 that have no magnetic order. Its competing phases and elements may have used any of our builds. Put on one zero, their energies agreed within 0.13 meV per atom in nine of ten, but about one magnetic run in fifty ended in another state."}, "notes": ["The moments are spins alone, and a site's is that within a sphere whose radius is about 0.4 of its atom's shortest bond.", "A label such as Pd2 counts that element's sites, in the structure's order.", "The polarisation is averaged over about 0.1 eV.", "Moments that are too large can reverse the polarisation's sign, as they do in iron.", "In our tests r²SCAN made most magnetic metals' net moments too large, a few by over half. A weak moment can be several times too large, and even a large one may not be real."], "caution": "Some of these results are doubtful; see the notes after them.", "structure": {"cell": {"a": 9.724, "c": 3.869}, "sites": [["V", "8h", 0.1426, 0.2417, 0], ["Rh", "8h", 0.0918, 0.6228, 0], ["Pd", "2a", 0, 0, 0], ["Pd", "8h", 0.3089, 0.4501, 0]], "relaxed_in": "r²SCAN", "starting_structure": "a calculated one from the Alexandria database"}, "values": {"magnetic_order": "ferromagnetic", "kind_of_order_is_decided_in_this_method": false, "net_moment_μB_per_formula_unit": 3.35, "magnetisation_T": 0.21, "site_moments_μB": {"V": 0.95, "Rh": -0.21, "Pd2": -0.04}, "spin_polarisation_at_fermi_level_percent": 39, "list_of_orders": [{"order": "parallel spins", "energy_meV_per_magnetic_atom": 0}, {"order": "spins opposed in none of the V–V pairs at 2.85 Å, 1/4 at 3.86 Å and 2/5 at 5.46 Å", "energy_meV_per_magnetic_atom": 2.6}, {"order": "spins opposed in none of the V–V pairs at 2.85 Å, half at 3.86 Å and 4/5 at 5.46 Å", "energy_meV_per_magnetic_atom": 5.9}, {"order": "spins opposed in none of the V–V pairs at 2.85 Å, 1/4 at 3.86 Å and 3/5 at 5.46 Å", "energy_meV_per_magnetic_atom": 7.3}, {"order": "spins opposed in all of the V–V pairs at 2.85 Å, none at 3.86 Å and none at 5.46 Å (0.7 μB on V)", "energy_meV_per_magnetic_atom": 54}]}, "ground_state": {"method": "r²SCAN", "program": "dft", "energy_above_hull_meV_per_atom": 93}, "notes_on_the_results": {"notes": ["By their coarse meshes of k-points, the list's energies can be several meV off.", "The magnetic order is undecided, since the lowest states are too close to rank with confidence. One of them has a net moment of 1.7 μB per formula unit, and the values are for another.", "This is the lowest state found from 12 collinear starts. The list's distances and energies, per V, are from rougher runs with fewer k-points, on the structure relaxed from parallel spins. With the full k-points, and relaxed only where that promised a gain, the best other state lies 1.9 meV per V higher. The list leaves out further states, from +15.4 up."]}}